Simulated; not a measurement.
{"formula": "Sr2PN3", "space_group": "Cmcm", "property": "electric field gradients and quadrupole couplings", "method": {"name": "r²SCAN", "program": "dft", "known_error": "In our tests on 74 crystals, 83 quadrupole couplings of various elements lay typically 10% from the measured ones, and within 25% four times in five, though small ones can be far off."}, "notes": ["The gradients are for atoms at rest. Vzz is the tensor's principal value of largest size. A coupling is the size of eQVzz/h, for the isotope's tabulated quadrupole moment Q (Stone, IAEA, INDC(NDS)-0833, 2021). A site's number counts its element's sites in the structure's order.", "The remaining notes are on the crystal's structure and ground state.", "The gap in r²SCAN is typically 20 to 30% too narrow, by our tests."], "caution": "The crystal's structure or ground state is in some doubt; see the notes after the results.", "structure": {"cell": {"a": 11.311, "b": 5.995, "c": 5.348}, "sites": [["Sr", "8g", 0.149, 0.2711, 0.25], ["P", "4c", 0, 0.8291, 0.25], ["N", "4a", 0, 0, 0], ["N", "8g", 0.1256, 0.697, 0.25]], "relaxed_in": "r²SCAN", "starting_structure": "a guess, made by putting other elements into another crystal's structure, and relaxing or resizing it with learned potentials"}, "values": {"sites": {"Sr": {"Vzz_1e21_V_per_m2": 6.68, "asymmetry": 0.72, "isotope": "87Sr", "quadrupole_coupling_size_MHz": 49.3, "highest_NQR_line_MHz": 7.86}, "P": {"Vzz_1e21_V_per_m2": -6.83, "asymmetry": 0.42}, "N1": {"Vzz_1e21_V_per_m2": 6.13, "asymmetry": 0.56, "Vzz_axis": "towards a neighbouring P", "isotope": "14N", "quadrupole_coupling_size_MHz": 3.03, "highest_NQR_line_MHz": 2.7}, "N2": {"Vzz_1e21_V_per_m2": 3.34, "asymmetry": 0.16, "Vzz_axis": "at 13° to its shortest bond (to P)", "isotope": "14N", "quadrupole_coupling_size_MHz": 1.65, "highest_NQR_line_MHz": 1.3}}}, "ground_state": {"method": "r²SCAN", "program": "dft", "energy_above_hull_meV_per_atom": 96, "magnetic_order": "none"}, "notes_on_the_results": {"notes": ["By Löwdin's projections, N1's p orbital along the axis of Vzz holds 1.31 electrons, and the two across it 1.61 each on average; N2's p orbital along the axis of Vzz holds 1.34 electrons, and the two across it 1.52 each on average. These counts move charge from anions to cations, so they compare only between sites with like neighbours, and to about 0.03 electron. In our tests such counts followed large changes of a gradient, but not always those of about 10%.", "The remaining notes are on the crystal's structure and ground state.", "The crystal lies 96 meV per atom above another structure of this formula, one built by analogy with a form of Ca₂PN₃, in space group Cmce."]}, "run_times": {"this_property": ["r²SCAN single point with electric field gradients (12 atoms, 240 k-points): 6 s on 4 vCPUs (AMD EPYC).", "r²SCAN single point (12 atoms, 240 k-points): 17 s on 4 vCPUs (Intel Xeon).", "Together these used 92 vCPU-seconds."]}}